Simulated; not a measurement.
{"formula": "K2PbCu(NO2)6", "space_group": "Fmmm", "property": "electric field gradients and quadrupole couplings", "method": {"name": "r²SCAN+U (U = 3 eV on Cu)", "program": "dft", "known_error": "In our tests on 74 crystals, none a known magnet or with a U, 83 quadrupole couplings lay typically 10% from the measured ones, but small ones can be far off, and in four salts with nearly degenerate d orbitals Fe's Mössbauer splittings were mostly 1.6 to 3 times too large."}, "notes": ["The gradients are for atoms at rest. Vzz is the tensor's principal value of largest size. A coupling is the size of eQVzz/h, for the isotope's tabulated quadrupole moment Q (Stone, IAEA, INDC(NDS)-0833, 2021). A site's number counts its element's sites in the structure's order.", "Spin–orbit coupling is left out, which can move the gradients at and beside Pb. In our tests it moved some heavy elements' by next to nothing, and Bi's in Bi₂Se₃ by over half.", "We haven't compared a gradient at Pb with measurement, so the known error doesn't cover it.", "The gradients are those of the magnetic state, whose order, uneven filling of the orbitals or slight distortion can give a site a gradient or an asymmetry that the structure's symmetry forbids. Where it makes a site's atoms differ, the largest is given. An NQR line leaves out the hyperfine field of that order, which would split it.", "The remaining notes are on the crystal's structure and ground state.", "In our tests on ten oxides and oxychlorides of divalent Cu, the gap in r²SCAN with a U missed measured ones by 0.4 eV on average, and was from 1.0 too narrow to 0.4 too wide.", "r²SCAN+U can choose the wrong magnetic order, or give one to a crystal that really has none.", "Where Cu is beyond divalent, the gap and the moments can be false: r²SCAN with a U gave both to LaCuO₃, whose films are paramagnetic metals (Wang et al., arXiv:2504.07369, 2025).", "With a U, an order of the d orbitals can distort a crystal far more than it really does."], "caution": "The crystal's structure or ground state is in some doubt; see the notes after the results.", "structure": {"cell": {"a": 10.472, "b": 10.504, "c": 10.992}, "sites": [["K", "8f", 0.25, 0.25, 0.25], ["Pb", "4a", 0, 0, 0], ["Cu", "4b", 0, 0, 0.5], ["N", "8g", 0.305, 0, 0], ["N", "8h", 0, 0.3047, 0], ["N", "8i", 0, 0, 0.2898], ["O", "16m", 0, 0.1014, 0.2302], ["O", "16n", 0.2446, 0, 0.0971], ["O", "16o", 0.1019, 0.2443, 0]], "relaxed_in": "r²SCAN+U (U = 3 eV on Cu)", "starting_structure": "a measured one from the Crystallography Open Database"}, "values": {"sites": {"K": {"Vzz_1e21_V_per_m2": -0.49, "asymmetry": 0.62, "isotope": "39K", "quadrupole_coupling_size_MHz": 0.721, "highest_NQR_line_MHz": 0.383}, "Pb": {"Vzz_1e21_V_per_m2": -9.35, "asymmetry": 0.15}, "Cu": {"Vzz_1e21_V_per_m2": -15.6, "asymmetry": 0.15, "Vzz_axis": "along c", "isotope": "63Cu", "quadrupole_coupling_size_MHz": 82.9, "highest_NQR_line_MHz": 41.6}, "N1": {"Vzz_1e21_V_per_m2": -9.57, "asymmetry": 0.3, "isotope": "14N", "quadrupole_coupling_size_MHz": 4.73, "highest_NQR_line_MHz": 3.91}, "N2": {"Vzz_1e21_V_per_m2": -9.38, "asymmetry": 0.29, "isotope": "14N", "quadrupole_coupling_size_MHz": 4.64, "highest_NQR_line_MHz": 3.82}, "N3": {"Vzz_1e21_V_per_m2": -11.3, "asymmetry": 0.33, "isotope": "14N", "quadrupole_coupling_size_MHz": 5.57, "highest_NQR_line_MHz": 4.64}, "O1": {"Vzz_1e21_V_per_m2": -19.1, "asymmetry": 0.59, "isotope": "17O", "quadrupole_coupling_size_MHz": 11.8, "highest_NQR_line_MHz": 3.34}, "O2": {"Vzz_1e21_V_per_m2": -19.4, "asymmetry": 0.62, "isotope": "17O", "quadrupole_coupling_size_MHz": 12.0, "highest_NQR_line_MHz": 3.38}, "O3": {"Vzz_1e21_V_per_m2": -19.6, "asymmetry": 0.6, "isotope": "17O", "quadrupole_coupling_size_MHz": 12.1, "highest_NQR_line_MHz": 3.42}}}, "ground_state": {"method": "r²SCAN+U", "program": "dft", "energy_above_hull_meV_per_atom": 136, "magnetic_order": "antiferromagnetic"}, "notes_on_the_results": {"notes": ["By Löwdin's projections, Cu's d orbitals hold 9.41 electrons, and dxy + dx²−y² − (dxz + dyz)/2 − dz² is −0.49, with z along the axis of Vzz. These counts move charge from anions to cations, so they compare only between sites with like neighbours, and to about 0.03 electron. A positive imbalance makes Vzz more positive, but uneven p orbitals, which aren't counted, often outweigh it.", "The remaining notes are on the crystal's structure and ground state.", "The crystal's relaxation began in space group Fm-3 with 22 atoms in the primitive cell, and didn't keep that symmetry.", "The electrons with a U may settle in several states, and this is the lowest that a search found in this cell."]}, "run_times": {"this_property": ["r²SCAN+U single point with electric field gradients (44 atoms, 64 k-points, spin-polarised): 59 s on 16 vCPUs (AMD EPYC).", "r²SCAN+U single point (44 atoms, 64 k-points, spin-polarised): 98 s on 16 vCPUs (AMD EPYC).", "Together these used 42 vCPU-minutes."]}}